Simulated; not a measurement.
{"formula": "Cs3Mn2Br8", "space_group": "R-3m", "property": "electric field gradients and quadrupole couplings", "method": {"name": "r²SCAN+U+rVV10 (U = 1.7 eV on Mn)", "program": "dft", "known_error": "In our tests on 74 crystals, none a known magnet or with a U, 83 quadrupole couplings lay typically 10% from the measured ones, but small ones can be far off, and in four salts with nearly degenerate d orbitals Fe's Mössbauer splittings were mostly 1.6 to 3 times too large."}, "notes": ["The gradients are for atoms at rest. Vzz is the tensor's principal value of largest size. A coupling is the size of eQVzz/h, for the isotope's tabulated quadrupole moment Q (Stone, IAEA, INDC(NDS)-0833, 2021). A site's number counts its element's sites in the structure's order.", "The gradients are those of the magnetic state, whose order, uneven filling of the orbitals or slight distortion can give a site a gradient or an asymmetry that the structure's symmetry forbids. Where it makes a site's atoms differ, the largest is given. An NQR line leaves out the hyperfine field of that order, which would split it.", "The remaining notes are on the crystal's structure and ground state.", "r²SCAN+U+rVV10 can choose the wrong magnetic order, or give one to a crystal that really has none."], "caution": "Some of these results are doubtful; see the notes after them.", "values": {"sites": {"Cs1": {"Vzz_1e21_V_per_m2": -5.77, "asymmetry": 0.0, "isotope": "133Cs", "quadrupole_coupling_size_MHz": 0.479, "highest_NQR_line_MHz": 0.103}, "Cs2": {"Vzz_1e21_V_per_m2": -1.06, "asymmetry": 0.0, "isotope": "133Cs", "quadrupole_coupling_size_MHz": 0.088, "highest_NQR_line_MHz": 0.019}, "Mn": {"Vzz_1e21_V_per_m2": -2.69, "asymmetry": 0.0, "isotope": "55Mn", "quadrupole_coupling_size_MHz": 21.5, "highest_NQR_line_MHz": 6.44}, "Br1": {"Vzz_1e21_V_per_m2": 13.0, "asymmetry": 0.0, "Vzz_axis": "along c (towards a neighbouring Mn)", "isotope": "79Br", "quadrupole_coupling_size_MHz": 97.1, "highest_NQR_line_MHz": 48.5}, "Br2": {"Vzz_1e21_V_per_m2": 20.0, "asymmetry": 0.18, "Vzz_axis": "towards a neighbouring Mn", "isotope": "79Br", "quadrupole_coupling_size_MHz": 149, "highest_NQR_line_MHz": 75.0}}}, "structure": {"cell": {"a": 7.456, "c": 30.054}, "sites": [["Cs", "3a", 0, 0, 0], ["Cs", "6c", 0, 0, 0.2067], ["Mn", "6c", 0, 0, 0.4045], ["Br", "6c", 0, 0, 0.323], ["Br", "18h", 0.1593, 0.8407, 0.1039]], "relaxed_in": "r²SCAN+U+rVV10 (U = 1.7 eV on Mn)", "starting_structure": "a calculated one from the Alexandria database"}, "ground_state": {"method": "r²SCAN+U+rVV10", "program": "dft", "energy_above_hull_meV_per_atom": 81, "magnetic_order": "ferromagnetic", "kind_of_order_is_decided_in_this_method": false}, "notes_on_the_results": {"notes": ["By Löwdin's projections, Br1's p orbital along the axis of Vzz holds 1.77 electrons, and the two across it 1.89 each on average; Br2's p orbital along the axis of Vzz holds 1.71 electrons, and the two across it 1.86 each on average. These counts move charge from anions to cations, so they compare only between sites with like neighbours, and to about 0.03 electron. In our tests an imbalance of under 0.2 electron followed the gradient poorly.", "At Cs1, Cs2 and Mn, a coarser mesh of k-points may change the gradient by up to a quarter, or by 0.04 × 10²¹ V/m² where it is small.", "The remaining notes are on the crystal's structure and ground state.", "The magnetic order is undecided, since the lowest states are too close to rank with confidence.", "The Mn ions lie on a symmetry axis and, by a rough count from the net moment, may have their d level partly filled. Uniform strains that split it led to no clearly lower state, but no run started from a Jahn–Teller distortion that alternates from ion to ion. So r²SCAN+U+rVV10 could have missed a gap that needs such a distortion, or an order of the orbitals or charges.", "The electrons with a U may settle in several states, and this is the lowest that a search found in this cell.", "The crystal comes out as a metal with its U, which suits insulators: a U favours moments, and an order of charges or orbitals that would open a gap can be missed."]}, "run_times": {"this_property": ["r²SCAN+U+rVV10 single point with electric field gradients, 2 runs (13 atoms, spin-polarised): 35 s (500 k-points) and 43 s (196 k-points) on 16 vCPUs.", "r²SCAN+U+rVV10 single point (13 atoms, 196 k-points, spin-polarised): 64 s on 16 vCPUs (Intel Xeon).", "Together these used 38 vCPU-minutes."]}}